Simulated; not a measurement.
{"formula": "Cs2CoSiO4", "space_group": "Cmc2_1", "property": "Raman spectrum", "method": {"name": "harmonic modes at Γ, from force constants by displacements in r²SCAN+U, and Born charges and Raman tensors by perturbation theory in PBEsol, with Placzek's formula for a powder's areas at 532 nm and 300 K, off resonance", "program": "The DFT code, with our own scripts for the modes, their symmetries and their areas", "known_error": "In our tests on 11 magnets with a gap, ten of them with a U, half of 62 measured Raman lines were met within 1.2%, and nine in ten within 3.8%."}, "notes": ["Strongest means of largest area. Widths aren't calculated, and a narrow line may stand taller.", "At third order the DFT code takes a magnet only in a GGA without a U, whose gap is usually far too narrow, and the response may then be several times too large. So the lines' areas, the permittivity and any longitudinal frequency are unsettled, and nothing that rests on them counts as a value.", "Only a few kinds of bond are examined in naming a mode's motion, so it may also stretch others.", "The magnetic order has less symmetry than the atoms, and the modes are averaged over its domains, so any splitting that it causes is left out.", "Polar modes are given at their transverse frequencies, with only the Raman area that is scattered within about 15 cm⁻¹ of those. Their longitudinal and oblique waves scatter at other frequencies, and are left out of the lines, the total and the shares.", "Scattering by magnons is left out.", "The remaining notes are on the crystal's structure and ground state.", "In our tests on oxides, the gap in r²SCAN with a U missed measured ones by 0.5 eV on average, and was about as often too wide as too narrow.", "r²SCAN+U can choose the wrong magnetic order, or give one to a crystal that really has none."], "caution": "Some of these results are doubtful; see the notes after them.", "structure": {"cell": {"a": 5.84, "b": 12.488, "c": 8.148}, "sites": [["Cs", "4a", 0, 0.0742, 0], ["Cs", "4a", 0, 0.4068, 0.8536], ["Co", "4a", 0, 0.2069, 0.5788], ["Si", "4a", 0, 0.3025, 0.2929], ["O", "4a", 0, 0.1731, 0.3347], ["O", "4a", 0, 0.3554, 0.479], ["O", "8b", 0.2277, 0.3408, 0.1925]], "relaxed_in": "r²SCAN+U (U = 2.3 eV on Co)", "starting_structure": "a measured one from the Crystallography Open Database"}, "values": {"lines_allowed_by_symmetry": 45, "strongest_line_cm-1": null, "strongest_line_percent_of_area": null, "strongest_line_efficiency_1e-9_per_cm_per_sr": null, "total_efficiency_1e-9_per_cm_per_sr": null, "lines": [{"frequency_cm-1": 49, "symmetry": "A2", "area_percent_of_strongest": null, "kinetic_energy_and_motion": "Cs 81%"}, {"frequency_cm-1": 52, "symmetry": "A1", "area_percent_of_strongest": null, "kinetic_energy_and_motion": "Cs 98%"}, {"frequency_cm-1": 58, "symmetry": "B2", "area_percent_of_strongest": null, "kinetic_energy_and_motion": "Cs 100%"}, {"frequency_cm-1": 62, "symmetry": "A1", "area_percent_of_strongest": null, "kinetic_energy_and_motion": "Cs 98%"}, {"frequency_cm-1": 68, "symmetry": "A2", "area_percent_of_strongest": null, "kinetic_energy_and_motion": "Cs 54%, O 23%, Co 18%"}, {"frequency_cm-1": 74, "symmetry": "B2", "area_percent_of_strongest": null, "kinetic_energy_and_motion": "Cs 83%"}, {"frequency_cm-1": 76, "symmetry": "A1", "area_percent_of_strongest": null, "kinetic_energy_and_motion": "Cs 96%"}, {"frequency_cm-1": 80, "symmetry": "B2", "area_percent_of_strongest": null, "kinetic_energy_and_motion": "Cs 98%"}, {"frequency_cm-1": 86, "symmetry": "B1", "area_percent_of_strongest": null, "kinetic_energy_and_motion": "Cs 86%"}, {"frequency_cm-1": 90, "symmetry": "B2", "area_percent_of_strongest": null, "kinetic_energy_and_motion": "Cs 50%, O 27%"}, {"frequency_cm-1": 90, "symmetry": "A2", "area_percent_of_strongest": null, "kinetic_energy_and_motion": "Cs 48%, O 33%"}, {"frequency_cm-1": 91, "symmetry": "A1", "area_percent_of_strongest": null, "kinetic_energy_and_motion": "Cs 35%, O 28%, Co 25%"}, {"frequency_cm-1": 92, "symmetry": "B1", "area_percent_of_strongest": null, "kinetic_energy_and_motion": "Cs 37%, O 30%, Co 25%"}, {"frequency_cm-1": 122, "symmetry": "A1", "area_percent_of_strongest": null, "kinetic_energy_and_motion": "Co 72%, O 22%"}, {"frequency_cm-1": 128, "symmetry": "B1", "area_percent_of_strongest": null, "kinetic_energy_and_motion": "O 86%; turns SiO₄ groups"}, {"frequency_cm-1": 130, "symmetry": "A2", "area_percent_of_strongest": null, "kinetic_energy_and_motion": "O 74%; turns SiO₄ groups"}, {"frequency_cm-1": 144, "symmetry": "B1", "area_percent_of_strongest": null, "kinetic_energy_and_motion": "O 87%; turns SiO₄ groups"}, {"frequency_cm-1": 152, "symmetry": "B2", "area_percent_of_strongest": null, "kinetic_energy_and_motion": "Co 75%, O 17%"}, {"frequency_cm-1": 163, "symmetry": "A1", "area_percent_of_strongest": null, "kinetic_energy_and_motion": "O 61%, Si 30%; shifts SiO₄ groups"}, {"frequency_cm-1": 169, "symmetry": "A2", "area_percent_of_strongest": null, "kinetic_energy_and_motion": "O 73%, Co 16%; turns SiO₄ groups"}, {"frequency_cm-1": 220, "symmetry": "B2", "area_percent_of_strongest": null, "kinetic_energy_and_motion": "O 67%, Si 28%; shifts SiO₄ groups"}, {"frequency_cm-1": 266, "symmetry": "A1", "area_percent_of_strongest": null, "kinetic_energy_and_motion": "O 55%, Co 36%"}, {"frequency_cm-1": 266, "symmetry": "A2", "area_percent_of_strongest": null, "kinetic_energy_and_motion": "O 79%, Co 19%"}, {"frequency_cm-1": 269, "symmetry": "B2", "area_percent_of_strongest": null, "kinetic_energy_and_motion": "O 47%, Co 40%"}, {"frequency_cm-1": 277, "symmetry": "B1", "area_percent_of_strongest": null, "kinetic_energy_and_motion": "O 71%, Co 25%"}, {"frequency_cm-1": 303, "symmetry": "A1", "area_percent_of_strongest": null, "kinetic_energy_and_motion": "O 77%, Co 18%; turns SiO₄ groups"}, {"frequency_cm-1": 313, "symmetry": "B2", "area_percent_of_strongest": null, "kinetic_energy_and_motion": "O 62%, Co 35%; turns SiO₄ groups"}, {"frequency_cm-1": 351, "symmetry": "B1", "area_percent_of_strongest": null, "kinetic_energy_and_motion": "O 86%; bends SiO₄ groups"}, {"frequency_cm-1": 355, "symmetry": "A2", "area_percent_of_strongest": null, "kinetic_energy_and_motion": "O 90%; bends SiO₄ groups"}, {"frequency_cm-1": 441, "symmetry": "B2", "area_percent_of_strongest": null, "kinetic_energy_and_motion": "O 78%, Si 18%; bends SiO₄ groups"}, {"frequency_cm-1": 445, "symmetry": "A1", "area_percent_of_strongest": null, "kinetic_energy_and_motion": "O 70%, Co 19%; bends SiO₄ groups"}, {"frequency_cm-1": 484, "symmetry": "A1", "area_percent_of_strongest": null, "kinetic_energy_and_motion": "O 85%; bends SiO₄ groups"}, {"frequency_cm-1": 495, "symmetry": "B2", "area_percent_of_strongest": null, "kinetic_energy_and_motion": "O 86%; bends SiO₄ groups"}, {"frequency_cm-1": 505, "symmetry": "B1", "area_percent_of_strongest": null, "kinetic_energy_and_motion": "O 55%, Si 37%; bends SiO₄ groups"}, {"frequency_cm-1": 508, "symmetry": "A2", "area_percent_of_strongest": null, "kinetic_energy_and_motion": "O 55%, Si 35%; bends SiO₄ groups"}, {"frequency_cm-1": 554, "symmetry": "A1", "area_percent_of_strongest": null, "kinetic_energy_and_motion": "O 75%, Si 24%; bends SiO₄ groups"}, {"frequency_cm-1": 556, "symmetry": "B2", "area_percent_of_strongest": null, "kinetic_energy_and_motion": "O 84%; bends SiO₄ groups"}, {"frequency_cm-1": 824, "symmetry": "B2", "area_percent_of_strongest": null, "kinetic_energy_and_motion": "O 87%; stretches Si–O"}, {"frequency_cm-1": 824, "symmetry": "A1", "area_percent_of_strongest": null, "kinetic_energy_and_motion": "O 84%, Si 15%; stretches Si–O"}, {"frequency_cm-1": 830, "symmetry": "A1", "area_percent_of_strongest": null, "kinetic_energy_and_motion": "O 56%, Si 44%; stretches Si–O antisymmetrically"}, {"frequency_cm-1": 838, "symmetry": "B2", "area_percent_of_strongest": null, "kinetic_energy_and_motion": "O 56%, Si 44%; stretches Si–O antisymmetrically"}, {"frequency_cm-1": 893, "symmetry": "B1", "area_percent_of_strongest": null, "kinetic_energy_and_motion": "O 60%, Si 39%; stretches Si–O antisymmetrically"}, {"frequency_cm-1": 895, "symmetry": "A2", "area_percent_of_strongest": null, "kinetic_energy_and_motion": "O 60%, Si 40%; stretches Si–O antisymmetrically"}, {"frequency_cm-1": 912, "symmetry": "A1", "area_percent_of_strongest": null, "kinetic_energy_and_motion": "O 70%, Si 30%; stretches Si–O antisymmetrically"}, {"frequency_cm-1": 967, "symmetry": "B2", "area_percent_of_strongest": null, "kinetic_energy_and_motion": "O 64%, Si 35%; stretches Si–O antisymmetrically"}], "optical_modes_by_where_symmetry_allows_them": {"Raman": "9A2", "Raman and infrared": "14A1 + 8B1 + 14B2"}, "mean_electronic_permittivity_in_PBEsol": null}, "ground_state": {"method": "r²SCAN+U", "program": "dft", "energy_above_hull_meV_per_atom": 0, "magnetic_order": "antiferromagnetic"}, "notes_on_the_results": {"notes": ["Those differ slightly, which adds to the error of any difference between the runs, and can by itself fail a check.", "Its lines under 50 cm⁻¹ aren't counted among the strongest, in the shares or in the efficiencies. They lie close to the laser's own line, and their areas go nearly as the inverse square of an unsure frequency. As calculated, and in percent of the strongest line above 50 cm⁻¹, the area is 27 at 49 cm⁻¹.", "By the unsettled areas, the line of largest area above 50 cm⁻¹, at 893 cm⁻¹ and of symmetry B1, has an efficiency of 61.6 × 10⁻⁹ per cm and steradian, and 11% of the area of all the transverse lines above 50 cm⁻¹. Together, they have 549 × 10⁻⁹ per cm and steradian.", "The line at 351 cm⁻¹ is 78% as strong as the strongest, so the calculation's error could make them change places.", "In the vibration at 893 cm⁻¹, with the largest move of an atom taken as 0.1 Å, the first-order changes of length include −0.17 to +0.17 Å for Si–O (1.63 to 1.65 Å long, and changing most at 1.63), −0.09 to +0.09 Å for Co–O (1.93 to 2.03 Å long, and changing most at 1.93) and −0.02 to +0.02 Å for Cs–O (2.99 to 3.37 Å long, and changing most at 3.17).", "For the three strongest lines above 50 cm⁻¹ by the unsettled areas, the sites with at least 15% of the kinetic energy are: O3 (60%) and Si (39%) in the B1 line at 893 cm⁻¹; O3 (52%) and O1 (34%) in the B1 line at 351 cm⁻¹; Cs2 (56%) and Cs1 (42%) in the A1 line at 62 cm⁻¹. An element's sites are numbered in the structure's order.", "With a least direct gap of only 0.84 eV in PBEsol, the Raman strengths are rough, and in our test a gap of 1.2 eV gave ZnO the wrong strongest line. They grow fast as a gap narrows, so any error in the gap shows in them, and a laser of 2.33 eV that is near the real gap, or above it, gives other strengths, by resonance.", "A separate calculation of its harmonic spectrum, by frozen waves, found no imaginary mode at its own wavevectors."]}, "run_times": {"this_property": ["r²SCAN+U finite-difference Γ-point phonons with their ground state (32 atoms, 24 k-points, spin-polarised): 16 min on 16 vCPUs (AMD EPYC).", "PBEsol single point (32 atoms, 24 k-points, spin-polarised): 7 s on 16 vCPUs (AMD EPYC).", "PBEsol DFPT Raman tensors and χ⁽²⁾ with their ground state (32 atoms, 36 k-points, 4×4×4 k-mesh for the field's response in a reduced basis, spin-polarised): 72 min on 16 vCPUs (Intel Xeon).", "PBEsol single point, 2 runs (32 atoms, spin-polarised): 23 s (24 k-points) and 52 s (72 k-points) on 16 vCPUs (AMD EPYC).", "PBEsol DFPT permittivity and Born charges with their ground state (32 atoms, 24 k-points, 64-point k-mesh for the field's response in a reduced basis, spin-polarised): 8.8 min on 16 vCPUs (Intel Xeon).", "PBEsol single point with band energies, 2 runs (32 atoms, 72 k-points, spin-polarised): 5.3 min (bands at 88 k-points) and 5.8 min (bands at 34 k-points) on 16 vCPUs (Intel Xeon).", "Together these used 29 vCPU-hours."]}}